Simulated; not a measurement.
{"formula": "NH4VO2(SO4)·3H2O", "space_group": "P2_1", "property": "electric field gradients and quadrupole couplings", "method": {"name": "r²SCAN+rVV10", "program": "dft", "known_error": "In our tests on 74 crystals, 83 quadrupole couplings of various elements lay typically 10% from the measured ones, and within 25% four times in five, though small ones can be far off."}, "notes": ["The gradients are for atoms at rest. Vzz is the tensor's principal value of largest size. A coupling is the size of eQVzz/h, for the isotope's tabulated quadrupole moment Q (Stone, IAEA, INDC(NDS)-0833, 2021). A site's number counts its element's sites in the structure's order.", "Our tests had no ²H, and no ¹⁴N in a molecule. Where water or a CH₃, NH₃ or NH₄ group turns, a measured coupling is an average, and can be far smaller.", "The remaining notes are on the crystal's structure and ground state.", "In our tests on thirteen oxides of pentavalent V, the gap in r²SCAN was from 13% narrower than the measured one to 30% wider, and more often wider."], "caution": "Some of these results are doubtful; see the notes after them.", "structure": {"cell": {"a": 6.178, "b": 9.669, "c": 6.612, "beta": 108.3}, "sites": [["N", "2a", 0.1908, 0.0016, 0.1738], ["H", "2a", 0.0385, 0.1192, 0.6603], ["H", "2a", 0.0696, 0.0027, 0.2502], ["H", "2a", 0.1151, 0.0212, 0.0144], ["H", "2a", 0.1827, 0.6218, 0.2595], ["H", "2a", 0.275, 0.5682, 0.6922], ["H", "2a", 0.267, 0.9056, 0.1914], ["H", "2a", 0.3123, 0.435, 0.8247], ["H", "2a", 0.3086, 0.0774, 0.2343], ["H", "2a", 0.382, 0.6977, 0.0668], ["H", "2a", 0.4698, 0.2083, 0.6978], ["V", "2a", 0.1179, 0.35, 0.3844], ["S", "2a", 0.4213, 0.8591, 0.7274], ["O", "2a", 0.0389, 0.2911, 0.146], ["O", "2a", 0.0564, 0.5627, 0.2754], ["O", "2a", 0.1862, 0.2114, 0.5369], ["O", "2a", 0.1831, 0.8819, 0.5794], ["O", "2a", 0.2119, 0.4754, 0.6931], ["O", "2a", 0.3737, 0.7213, 0.2069], ["O", "2a", 0.4342, 0.4029, 0.407], ["O", "2a", 0.4539, 0.7116, 0.7806], ["O", "2a", 0.4668, 0.9459, 0.9149]], "relaxed_in": "r²SCAN+rVV10", "starting_structure": "a calculated one from the Materials Project"}, "values": {"sites": {"N": {"Vzz_1e21_V_per_m2": 0.47, "asymmetry": 0.28, "isotope": "14N", "quadrupole_coupling_size_MHz": 0.234, "highest_NQR_line_MHz": 0.192}, "H1": {"Vzz_1e21_V_per_m2": 3.11, "asymmetry": 0.11, "isotope": "2H", "quadrupole_coupling_size_MHz": 0.215, "highest_NQR_line_MHz": 0.167}, "H2": {"Vzz_1e21_V_per_m2": 2.92, "asymmetry": 0.01, "isotope": "2H", "quadrupole_coupling_size_MHz": 0.202, "highest_NQR_line_MHz": 0.152}, "H3": {"Vzz_1e21_V_per_m2": 2.88, "asymmetry": 0.01, "isotope": "2H", "quadrupole_coupling_size_MHz": 0.199, "highest_NQR_line_MHz": 0.15}, "H4": {"Vzz_1e21_V_per_m2": 2.71, "asymmetry": 0.12, "isotope": "2H", "quadrupole_coupling_size_MHz": 0.187, "highest_NQR_line_MHz": 0.146}, "H5": {"Vzz_1e21_V_per_m2": 3.47, "asymmetry": 0.12, "isotope": "2H", "quadrupole_coupling_size_MHz": 0.24, "highest_NQR_line_MHz": 0.187}, "H6": {"Vzz_1e21_V_per_m2": 2.75, "asymmetry": 0.01, "isotope": "2H", "quadrupole_coupling_size_MHz": 0.19, "highest_NQR_line_MHz": 0.143}, "H7": {"Vzz_1e21_V_per_m2": 3.58, "asymmetry": 0.11, "isotope": "2H", "quadrupole_coupling_size_MHz": 0.248, "highest_NQR_line_MHz": 0.192}, "H8": {"Vzz_1e21_V_per_m2": 3.17, "asymmetry": 0.02, "isotope": "2H", "quadrupole_coupling_size_MHz": 0.219, "highest_NQR_line_MHz": 0.165}, "H9": {"Vzz_1e21_V_per_m2": 3.95, "asymmetry": 0.1, "isotope": "2H", "quadrupole_coupling_size_MHz": 0.273, "highest_NQR_line_MHz": 0.212}, "H10": {"Vzz_1e21_V_per_m2": 3.39, "asymmetry": 0.12, "isotope": "2H", "quadrupole_coupling_size_MHz": 0.234, "highest_NQR_line_MHz": 0.183}, "V": {"Vzz_1e21_V_per_m2": -7.38, "asymmetry": 0.86, "Vzz_axis": "at 41° to its shortest bond (to O)", "isotope": "51V", "quadrupole_coupling_size_MHz": 9.28, "highest_NQR_line_MHz": 1.83}, "S": {"Vzz_1e21_V_per_m2": -3.1, "asymmetry": 0.2, "isotope": "33S", "quadrupole_coupling_size_MHz": 5.2, "highest_NQR_line_MHz": 2.62}, "O1": {"Vzz_1e21_V_per_m2": 6.26, "asymmetry": 0.34, "isotope": "17O", "quadrupole_coupling_size_MHz": 3.88, "highest_NQR_line_MHz": 1.14}, "O2": {"Vzz_1e21_V_per_m2": -11.7, "asymmetry": 0.72, "isotope": "17O", "quadrupole_coupling_size_MHz": 7.27, "highest_NQR_line_MHz": 2.01}, "O3": {"Vzz_1e21_V_per_m2": -4.94, "asymmetry": 0.98, "isotope": "17O", "quadrupole_coupling_size_MHz": 3.06, "highest_NQR_line_MHz": 0.812}, "O4": {"Vzz_1e21_V_per_m2": 14.3, "asymmetry": 0.28, "isotope": "17O", "quadrupole_coupling_size_MHz": 8.87, "highest_NQR_line_MHz": 2.62}, "O5": {"Vzz_1e21_V_per_m2": -13.0, "asymmetry": 0.77, "isotope": "17O", "quadrupole_coupling_size_MHz": 8.02, "highest_NQR_line_MHz": 2.2}, "O6": {"Vzz_1e21_V_per_m2": -13.4, "asymmetry": 0.81, "isotope": "17O", "quadrupole_coupling_size_MHz": 8.27, "highest_NQR_line_MHz": 2.26}, "O7": {"Vzz_1e21_V_per_m2": 14.3, "asymmetry": 0.33, "isotope": "17O", "quadrupole_coupling_size_MHz": 8.85, "highest_NQR_line_MHz": 2.6}, "O8": {"Vzz_1e21_V_per_m2": 13.1, "asymmetry": 0.09, "isotope": "17O", "quadrupole_coupling_size_MHz": 8.12, "highest_NQR_line_MHz": 2.43}, "O9": {"Vzz_1e21_V_per_m2": 12.8, "asymmetry": 0.13, "isotope": "17O", "quadrupole_coupling_size_MHz": 7.92, "highest_NQR_line_MHz": 2.37}}}, "ground_state": {"method": "r²SCAN+rVV10", "program": "dft", "energy_above_hull_meV_per_atom": 8, "magnetic_order": "none"}, "notes_on_the_results": {"notes": ["By Löwdin's projections, V's d orbitals hold 3.23 electrons, and dxy + dx²−y² − (dxz + dyz)/2 − dz² is −0.27, with z along the axis of Vzz. These counts move charge from anions to cations, so they compare only between sites with like neighbours, and to about 0.03 electron. A positive imbalance makes Vzz more positive, but uneven p orbitals, which aren't counted, often outweigh it.", "Where the asymmetry is near 1, Vzz's sign and axis say little."]}, "run_times": {"this_property": ["r²SCAN+rVV10 single point with electric field gradients (44 atoms, 100 k-points): 26 s on 16 vCPUs (AMD EPYC).", "r²SCAN+rVV10 single point (44 atoms, 100 k-points): 39 s on 16 vCPUs (AMD EPYC).", "Together these used 17 vCPU-minutes."]}}